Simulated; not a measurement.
{"formula": "InS", "space_group": "Pnnm", "property": "Seebeck coefficient against doping and temperature", "of": {"carriers": "holes"}, "method": {"name": "Boltzmann equation at a constant relaxation time, on HSE06's bands with spin–orbit coupling, as our own script fitted them to its levels and r²SCAN's", "program": "The DFT code and BoltzTraP2 26.3.1", "known_error": "In our only tests with gaps over 1 eV in r²SCAN, on three oxides and TiCoSb, whose gaps reach 2.2 eV, it fell short of all 14 measured coefficients, typically by a third. Our checks add no k-points between the lines that a note describes, so a value can occasionally be off by several times what they show, above all where many bands cross near an edge, as in a supercell."}, "notes": ["Each mass is that of one parabolic band with as many holes and the same conductivity or Seebeck coefficient.", "The values without an axis are for grains of all orientations side by side.", "While one sign of carrier conducts, the coefficient depends on how the relaxation time changes with energy, and not on its length. The second set of values has scattering in proportion to the density of states, which in doped crystals missed measurements by more, nearly always falling short, and sometimes had the wrong sign.", "The highest power factor is sought among the dopings of 10¹⁷ to 10²¹ per cm³ that give the coefficient the carriers' own sign, and leave the Fermi level within 0.5 eV of the gap.", "Doping only moves the Fermi level in the static crystal's bands, which is crude at 10²¹ per cm³. Phonon drag and polarons are left out, and whether the crystal can be so doped or so heated isn't calculated.", "The remaining notes are on the crystal's structure and ground state.", "The gap in r²SCAN is typically 20 to 30% too narrow, by our tests."], "caution": "The crystal's structure or ground state is in some doubt; see the notes after the results.", "values": {"net_doping_per_cm3": [1e+18, 1e+19, 1e+20, 1e+21], "seebeck_coefficient_microvolt_per_K": {"300 K": [491, 295, 123, 33], "600 K": [588, 390, 204, 78], "900 K": [653, 455, 264, 115]}, "seebeck_coefficient_with_scattering_by_density_of_states_microvolt_per_K": {"300 K": [441, 247, 81, -24], "600 K": [527, 329, 143, -2], "900 K": [579, 381, 188, 27]}, "seebeck_coefficient_by_axis_microvolt_per_K": {"a": {"300 K": [487, 292, 120, 17], "600 K": [580, 382, 194, 53], "900 K": [636, 438, 245, 87]}, "b": {"300 K": [null, null, 127, null], "600 K": [597, 400, 214, 106], "900 K": [674, 477, 287, 148]}, "c": {"300 K": [494, 299, 126, 48], "600 K": [596, 399, 213, 91], "900 K": [666, 468, 277, 126]}}, "conductivity_over_relaxation_time_1e18_per_ohm_m_s": {"300 K": [0.049, 0.48, 4.5, 30], "600 K": [0.043, 0.43, 4.1, 28], "900 K": [0.036, 0.36, 3.5, 26]}, "conductivity_over_relaxation_time_by_axis_1e18_per_ohm_m_s": {"a": {"300 K": [0.079, 0.79, 7.2, 41], "600 K": [0.068, 0.67, 6.3, 37], "900 K": [0.054, 0.54, 5.1, 32]}, "b": {"300 K": [null, null, 2.3, 17], "600 K": [0.022, 0.22, 2.2, 17], "900 K": [0.02, 0.2, 2.0, 17]}, "c": {"300 K": [0.042, 0.42, 4.1, 33], "600 K": [0.039, 0.39, 3.8, 31], "900 K": [0.035, 0.35, 3.4, 28]}}, "fermi_level_below_the_valence_band_top_eV": {"300 K": [-0.08, -0.02, 0.07, 0.28], "600 K": [-0.23, -0.1, 0.03, 0.26], "900 K": [-0.4, -0.22, -0.03, 0.23]}, "conductivity_mass_in_electron_masses": {"300 K": [0.58, 0.58, 0.62, 0.93], "600 K": [0.66, 0.66, 0.69, 0.99], "900 K": [0.77, 0.78, 0.81, 1.1]}, "seebeck_mass_in_electron_masses": {"300 K": [0.98, 0.98, 1.0, 1.1], "600 K": [1.0, 1.0, 1.1, 1.3], "900 K": [1.1, 1.1, 1.2, 1.4]}, "highest_power_factor_over_relaxation_time_1e10_W_per_m_K2_s": {"300 K": 6.9, "600 K": 19, "900 K": 34}, "doping_at_that_power_factor_per_cm3": {"300 K": 8e+19, "600 K": 3e+20, "900 K": 7e+20}, "seebeck_coefficient_at_that_power_factor_microvolt_per_K": {"300 K": 135, "600 K": 136, "900 K": 129}, "gap_of_these_bands_eV": 2.2}, "structure": {"cell": {"a": 4.706, "b": 10.657, "c": 3.964}, "sites": [["In", "4g", 0.124, 0.1194, 0], ["S", "4g", 0.0419, 0.6552, 0]], "relaxed_in": "r²SCAN", "starting_structure": "a measured one from the Crystallography Open Database"}, "ground_state": {"method": "r²SCAN", "program": "dft", "energy_above_hull_meV_per_atom": 0, "magnetic_order": "none"}, "notes_on_the_results": {"notes": ["The bands are r²SCAN's, corrected by a fit to HSE06's own levels at 49 k-points. Near the edges the fit misses a point that is left out of it by about 3 meV, on average.", "The bands have a gap of 2.20 eV.", "Within 0.3 eV of their top, the valence bands have maxima at a point near k = (0.36, 0, 0) (2 valleys). Here k is in the reciprocal axes of the conventional cell. Valleys with a barrier of under 15 meV between them count as one. Where two bands cross, the interpolation can make the crossing look like a valley.", "The sums count the calculated bands' states within 1.2 eV of the band edges, with BoltzTraP2's limit on the Fermi function's argument (fd._FD_XMAX) set to 60. For the second set, our script finds the mean squared velocity at each energy in bins of 0.005 meV, on up to eight randomly shifted k-meshes.", "BoltzTraP2 interpolated the bands from 1,037 k-points that symmetry leaves distinct, and misses further points near the edges by about 3 meV. The crystal's lattice planes lie up to 10.7 Å apart, so each k-point near a band edge was put on a line of 12 across the zone, at right angles to those planes. As a check, the sums were repeated with lines of half as many, and with a Fourier series that is smoother from one line to the next, each time with other random shifts. That changes the given tables of Seebeck coefficients and conductivities by 4% or less, with a coefficient's size taken as at least 86 μV/K and at most 500. Any that it changes by over 5%, or doesn't give, is null, as is an axis's coefficient wherever its conductivity is. So is any mass or power factor that rests on one, or itself changes by over 10%, or whose best doping isn't settled.", "The remaining notes are on the crystal's structure and ground state.", "Its volume ends 7% larger than in the measured structure from which it began, which is beyond the usual error."]}, "run_times": {"this_property": ["r²SCAN+SOC single point with band energies, 8 runs (8 atoms, 48 k-points): from 48 s (bands at 46 k-points) to 90 s (bands at 151 k-points) on 16 vCPUs, summing to 9.3 min.", "r²SCAN+SOC single point with band energies, 2 runs (8 atoms, 48 k-points, bands at 12 k-points): 35 to 58 s each on 4 vCPUs (Intel Xeon).", "Gaussian-process model of a hybrid's correction to the bands, 3 runs: 2 s each on 4 vCPUs (AMD EPYC), summing to 6 s.", "HSE06+SOC single point with band energies, 2 runs (8 atoms, 30 k-points, light settings): 6.7 min (bands at 16 k-points) and 9.8 min (bands at 21 k-points) on 16 vCPUs (Intel Xeon).", "BoltzTraP2, band interpolation and Boltzmann transport, 3 runs (8 atoms, 6 bands): from 21 s to 35 s (both of those: 1,037 irreducible k-points) on 4 vCPUs (AMD EPYC), summing to 87 s.", "BoltzTraP2, band interpolation and search for valleys (8 atoms, 6 bands, 351 irreducible k-points): 10 s on 4 vCPUs (AMD EPYC).", "Together these used 7.1 vCPU-hours."]}}